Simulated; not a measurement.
{"formula": "V3MoFe2", "space_group": "P4/mmm", "property": "electric field gradients and quadrupole couplings", "method": {"name": "r²SCAN", "program": "dft", "known_error": "In our tests on 74 crystals, none a known magnet or with a U, 83 quadrupole couplings lay typically 10% from the measured ones, but small ones can be far off, and in four salts with nearly degenerate d orbitals Fe's Mössbauer splittings were mostly 1.6 to 3 times too large."}, "notes": ["The gradients are for atoms at rest. Vzz is the tensor's principal value of largest size. A coupling is the size of eQVzz/h, for the isotope's tabulated quadrupole moment Q (Stone, IAEA, INDC(NDS)-0833, 2021). A site's number counts its element's sites in the structure's order.", "The gradients are those of the magnetic state, whose order, uneven filling of the orbitals or slight distortion can give a site a gradient or an asymmetry that the structure's symmetry forbids. Where it makes a site's atoms differ, the largest is given. An NQR line leaves out the hyperfine field of that order, which would split it.", "The remaining notes are on the crystal's structure and ground state.", "r²SCAN puts the magnetic metals Cr, Fe and Co too low in energy beside many of their compounds, so one that has been made can seem unstable, most of all where that element is among its competing phases.", "r²SCAN can give a metal moments that are too large, or that the real one lacks, and can choose the wrong order."], "caution": "Some of these results are doubtful; see the notes after them.", "values": {"sites": {"V1": {"Vzz_1e21_V_per_m2": -0.04}, "V2": {"Vzz_1e21_V_per_m2": 0.64, "asymmetry": 0.0, "Vzz_axis": "along c", "isotope": "51V", "quadrupole_coupling_size_MHz": 0.809, "highest_NQR_line_MHz": 0.173}, "Mo": {"Vzz_1e21_V_per_m2": 5.72, "asymmetry": 0.0, "isotope": "95Mo", "quadrupole_coupling_size_MHz": 3.04, "highest_NQR_line_MHz": 0.913}, "Fe": {"Vzz_1e21_V_per_m2": -1.68, "asymmetry": 0.0}}}, "structure": {"cell": {"a": 3.003, "c": 8.833}, "sites": [["V", "1a", 0, 0, 0], ["V", "2g", 0, 0, 0.329], ["Mo", "1d", 0.5, 0.5, 0.5], ["Fe", "2h", 0.5, 0.5, 0.163]], "relaxed_in": "r²SCAN", "starting_structure": "a calculated one from the Alexandria database"}, "ground_state": {"method": "r²SCAN", "program": "dft", "energy_above_hull_meV_per_atom": 57, "magnetic_order": "ferrimagnetic"}, "notes_on_the_results": {"notes": ["By Löwdin's projections, V1's d orbitals hold 3.94 electrons, and dxy + dx²−y² − (dxz + dyz)/2 − dz² is −0.03, with z along the axis of Vzz; V2's d orbitals hold 3.94 electrons, and dxy + dx²−y² − (dxz + dyz)/2 − dz² is +0.01, with z along the axis of Vzz. These counts move charge from anions to cations, so they compare only between sites with like neighbours, and to about 0.03 electron. A positive imbalance makes Vzz more positive, but uneven p orbitals, which aren't counted, often outweigh it.", "At Mo and Fe, a coarser mesh of k-points may change the gradient by up to a quarter, or by 0.04 × 10²¹ V/m² where it is small.", "At V1 the asymmetry comes out as 0.00, with Vzz along c, and 51V's coupling and highest NQR line as 0.046 and 0.01 MHz. Only Vzz is given as a value, and it shows only that the gradient is near zero, since in a metal so small a one may be mostly the k-mesh's noise."]}, "run_times": {"this_property": ["r²SCAN single point with electric field gradients, 2 runs (6 atoms, spin-polarised): 21 s (2,250 k-points) and 53 s (4,800 k-points) on 16 vCPUs (AMD EPYC).", "r²SCAN single point (6 atoms, 1,024 k-points, spin-polarised): 71 s on 4 vCPUs (AMD EPYC).", "Together these used 24 vCPU-minutes."]}}